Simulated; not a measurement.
{"formula": "CaBi2O4", "space_group": "Cm", "property": "refractive index and optical absorption", "method": {"name": "r²SCAN by independent particles, moved to HSE06's gap, without excitons, local fields, phonons or spin–orbit coupling", "program": "dft", "known_error": "In our tests on 54 crystals with direct gaps over 1.2 eV, it missed the refractive index measured below the gap by 3% on average, while Abbe numbers were about a quarter too high, and absorption near the edge was often only half the measured."}, "notes": ["If p, d or f levels of Bi form a band edge, spin–orbit coupling mixes them, which can brighten a weak or forbidden transition, though not one that parity forbids, and can shrink the spread between polarisations.", "The onsets share the error of HSE06's gap. In our tests on 56 compounds of Tl, Pb or Bi, HSE06 without spin–orbit coupling missed the measured gap by 0.5 eV on average, and was usually too wide.", "Coordinates of k are in the reciprocal axes of the conventional cell.", "The remaining notes are on the crystal's structure and ground state.", "With spin–orbit coupling a gap in r²SCAN is usually too narrow, so it needn't be nearer the real one than the gap without."], "caution": "Some of these results are doubtful; see the notes after them.", "values": {"refractive_index_at_long_wavelengths": 2.28, "electronic_permittivity": 5.2, "refractive_index_at_589_nm": 2.41, "refractive_index_at_589_nm_by_polarisation": {"along b": 2.38, "at 43° from c": 2.4, "at 46° from a": 2.45}, "birefringence_at_long_wavelengths": 0.053, "birefringence_at_589_nm": 0.076, "abbe_number": 12, "onset_of_direct_absorption_at_1_per_μm_eV": 3.12, "onset_above_band_gap_eV": 0.38, "onset_of_direct_absorption_at_10_per_μm_eV": 3.57, "direct_absorption_at_589_nm_per_μm": 0, "efficiency_of_an_ideal_solar_cell_0.5_μm_thick_by_direct_absorption_percent": 3.7}, "structure": {"cell": {"a": 12.288, "b": 6.74, "c": 17.427, "beta": 92.83}, "sites": [["Ca", "2a", 0, 0, 0], ["Ca", "2a", -0.0127, 0, 0.3707], ["Ca", "2a", 0.1755, 0, 0.8436], ["Ca", "2a", 0.3401, 0, 0.6737], ["Ca", "2a", 0.5052, 0, 0.5144], ["Ca", "2a", 0.8277, 0, 0.1608], ["Bi", "2a", 0.2984, 0, 0.2966], ["Bi", "2a", 0.3244, 0, 0.0483], ["Bi", "2a", 0.6772, 0, 0.9612], ["Bi", "2a", 0.6387, 0, 0.3462], ["Bi", "2a", 0.676, 0, 0.7183], ["Bi", "2a", 1.0113, 0, 0.6356], ["Bi", "4b", 0.0723, 0.2524, 0.1691], ["Bi", "4b", 0.2569, 0.2536, 0.5084], ["Bi", "4b", 0.4246, 0.243, 0.8371], ["O", "2a", 0.0007, 0, 0.2377], ["O", "2a", -0.002, 0, 0.7685], ["O", "2a", 0.1198, 0, 0.1031], ["O", "2a", 0.1915, 0, 0.5788], ["O", "2a", 0.3348, 0, 0.9257], ["O", "2a", 0.335, 0, 0.455], ["O", "2a", 0.5041, 0, 0.7419], ["O", "2a", 0.4627, 0, 0.2767], ["O", "2a", 0.6593, 0, 0.5942], ["O", "2a", 0.6619, 0, 0.0835], ["O", "2a", 0.8113, 0, 0.4064], ["O", "2a", 0.8673, 0, 0.9017], ["O", "4b", 0.0872, 0.2392, 0.9225], ["O", "4b", 0.0871, 0.2736, 0.4233], ["O", "4b", 0.2468, 0.2408, 0.2239], ["O", "4b", 0.2672, 0.2182, 0.7621], ["O", "4b", 0.4154, 0.256, 0.5888], ["O", "4b", 0.4202, 0.2586, 0.0796]], "relaxed_in": "r²SCAN", "starting_structure": "a calculated one from the Materials Project"}, "ground_state": {"method": "r²SCAN", "program": "dft", "energy_above_hull_meV_per_atom": 112, "magnetic_order": "none"}, "notes_on_the_results": {"notes": ["Every transition is moved up by 0.55 eV, which makes the least direct gap 2.95 eV, as in HSE06. The band gap in HSE06 is 2.74 eV, and without phonons nothing is absorbed between the two.", "The transition across r²SCAN's least direct gap, at a point near k = (0, 0.63, 0), is weak: its Kane energy 2|p|²/m is 0.04 eV, as a mean over polarisations. The first transition at that point whose mean Kane energy is 1 eV or more lies 1.38 eV higher.", "Some polarisation reaches 1 per μm at 2.99 eV, and at 3.16 eV all of them do, a spread of 0.17 eV. The first polarisation lies at 31° from c and the last along b, 90° apart.", "Up to 10 eV, the mean ε₂, smoothed by 0.1 eV, has peaks of 4.9 at 4.4 eV and 6.1 at 6.5 eV.", "Sunlight (AM1.5G) offers 3.6 mA/cm² above the band gap of 2.74 eV, of which a film 500 nm thick on a mirror, with no reflection at its front, absorbs 1.7 by direct transitions. With only the radiative loss of a perfect absorber with that gap, a film's efficiency would be 3.7%.", "Spin–orbit coupling, which is left out, narrows the least direct gap by 0.56 eV, and may move the onsets by as much. The Abbe number would be lower, with the edge so near to blue light. A solar cell's efficiency could be far from this one.", "The remaining notes are on the crystal's structure and ground state.", "The crystal's relaxation moved far from the starting structure.", "The crystal lies 112 meV per atom above another structure of this formula, one from the Materials Project in space group C2/c.", "The ground state's band edges weren't searched for again with spin–orbit coupling, so its gap with that may be too wide.", "Without spin–orbit coupling, a wide gap in r²SCAN of an oxide of Bi is typically within about 10% of the measured edge of absorption."]}, "run_times": {"this_property": ["HSE06 single point with band energies (42 atoms, 16 k-points, bands at 5 k-points): 80 s on 32 vCPUs (Intel Xeon).", "r²SCAN single point with independent-particle optics (42 atoms, 30 k-points, 366 bands, k·p interpolation between the k-points): 4.1 min on 16 vCPUs (Intel Xeon).", "r²SCAN single point with independent-particle optics (42 atoms, 30 k-points, 1 k-point for the optics, 93 empty bands): 55 s on 16 vCPUs (Intel Xeon).", "Together these used 2.0 vCPU-hours."]}}